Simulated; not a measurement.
{"formula": "BiSb3Te6", "space_group": "R3m", "property": "refractive index and optical absorption", "method": {"name": "r²SCAN with spin–orbit coupling, by independent particles, with the shift that would give HSE06's gap without the coupling, and without excitons, local fields or phonons", "program": "dft", "known_error": "In our tests it missed 15 measured gaps of compounds of Tl, Pb or Bi by 0.4 eV on average, mostly too low, and eight refractive indices were 4% too high."}, "notes": ["Each transition is smeared by 0.1 eV, which limits how well an onset is placed.", "The remaining notes are on the crystal's structure and ground state.", "The ground state's two gaps alone don't show whether spin–orbit coupling has inverted the bands.", "Without spin–orbit coupling, the gap in r²SCAN+rVV10 of a compound of Pb, Bi or Po can be far wider than the real one, as it is in PbTe and Bi₂Te₃.", "With spin–orbit coupling a gap in r²SCAN+rVV10 is usually too narrow, unless the bands are inverted, so it needn't be nearer the real one than the gap without."], "caution": "Some of these results are doubtful; see the notes after them.", "values": {"refractive_index_at_long_wavelengths": 6.81, "electronic_permittivity": 46.4, "refractive_index_at_589_nm": 4.87, "refractive_index_at_589_nm_by_polarisation": {"across c": 4.29, "along c": 5.93}, "birefringence_at_long_wavelengths": 1.278, "birefringence_at_589_nm": 1.638, "abbe_number": null, "onset_of_direct_absorption_at_1_per_μm_eV": 0.3, "onset_above_band_gap_eV": 0.09, "onset_of_direct_absorption_at_10_per_μm_eV": 0.83, "direct_absorption_at_589_nm_per_μm": 110, "efficiency_of_an_ideal_solar_cell_0.5_μm_thick_by_direct_absorption_percent": 1.7}, "structure": {"cell": {"a": 4.31, "c": 62.267}, "sites": [["Bi", "3a", 0, 0, 0], ["Sb", "3a", 0, 0, 0.1034], ["Sb", "3a", 0, 0, 0.4999], ["Sb", "3a", 0, 0, 0.6017], ["Te", "3a", 0, 0, 0.1937], ["Te", "3a", 0, 0, 0.2999], ["Te", "3a", 0, 0, 0.4097], ["Te", "3a", 0, 0, 0.6949], ["Te", "3a", 0, 0, 0.8017], ["Te", "3a", 0, 0, 0.9081]], "relaxed_in": "r²SCAN+rVV10", "starting_structure": "a calculated one from the Materials Project"}, "ground_state": {"method": "r²SCAN+rVV10", "program": "dft", "energy_above_hull_meV_per_atom": 0, "magnetic_order": "none"}, "notes_on_the_results": {"notes": ["Every transition is moved up by 0.13 eV, which without the coupling would make the least direct gap 0.54 eV, as in HSE06. The coupling narrows r²SCAN's least direct gap by 0.24 eV, to 0.16 eV, which the shift makes 0.30 eV. It narrows r²SCAN's band gap by 0.33 eV, and the same change turns the 0.54 eV in HSE06 into 0.21 eV.", "The polarisations' onsets lie close together: their spread, from where one reaches 1 per μm to where all do, is 0.04 eV.", "Up to 7 eV, the mean ε₂, smoothed, has a peak of 52 at 1.8 eV.", "Light of 589 nm lies above the direct gap, so the index there is the real part of a complex one, which we haven't tested and which can change fast with the wavelength. The mean index doesn't rise from 656 nm to 486, where it is 5.60 and 3.19, so it has no Abbe number.", "Sunlight (AM1.5G) offers 69.0 mA/cm² above the band gap of 0.21 eV, of which a film 500 nm thick on a mirror, with no reflection at its front, absorbs 68.9 by direct transitions. With only the radiative loss of a perfect absorber with that gap, a film's efficiency would be 1.7%.", "Without the coupling, by the same functional and shift, absorption would reach 1 per μm at 0.68 eV, which is 0.14 eV above its band gap of 0.54 eV; at 589 nm the absorption would be 120 per μm and the index 5.90; a film's efficiency would be 15.3%.", "Local fields would lower the index and the absorption most for light polarised perpendicular to its layers. In our tests on four layered semiconductors, that index less the one within the layers was 0.2 to 0.6 too high, so a large birefringence may be half the real one, and a small one many times too small or of the wrong sign. The coupling could be strong enough here to have inverted the bands, which this crystal's symmetry wouldn't show. If it has, this isn't an ordinary insulator's spectrum."]}, "run_times": {"this_property": ["r²SCAN single point, 2 runs (10 atoms): 10 s (49 k-points) and 19 s (169 k-points) on 4 vCPUs (AMD EPYC).", "r²SCAN single point with band energies, 2 runs (10 atoms, 100 k-points): 12 s (bands at 3 k-points) and 29 s (bands at 48 k-points) on 4 vCPUs (AMD EPYC).", "HSE06 single point with band energies (10 atoms, 49 k-points, bands at 3 k-points): 59 s on 16 vCPUs (AMD EPYC).", "r²SCAN+SOC single point with band energies (10 atoms, 49 k-points, with a search for the band edges over many further k-points): 2.9 min on 16 vCPUs (Intel Xeon).", "r²SCAN+SOC ground state and band symmetries (10 atoms, 6×6×6 k-mesh): 1.9 min on 16 vCPUs (AMD EPYC).", "r²SCAN+SOC single point with independent-particle optics (10 atoms, 100 k-points, 2,700-point k-mesh for the optics, 116 empty bands): 93 min on 16 vCPUs (AMD EPYC).", "r²SCAN single point with independent-particle optics (10 atoms, 100 k-points, 2,700-point k-mesh for the optics, 58 empty bands): 4.1 min on 16 vCPUs (AMD EPYC).", "r²SCAN single point with independent-particle optics (10 atoms, 121 k-points, 58 empty bands): 6.0 min on 4 vCPUs (AMD EPYC).", "Together these used 28 vCPU-hours."]}}